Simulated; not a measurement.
{"formula": "Ba6Pt2Se", "space_group": "R3", "property": "relaxed structure and formation energy", "method": {"name": "r²SCAN", "program": "our DFT code", "known_error": "On alloys and other crystals with few anions or none in our tests, it missed measured formation enthalpies by 0.05 eV per atom and volumes by 1.5% on average. Its competing phases and elements may have used any of our builds. Put on one zero, their energies agreed within 0.13 meV per atom in nine of ten, but about one magnetic run in fifty ended in another state."}, "notes": ["A learned potential took the relaxation's first steps, and DFT finished it. No distortion of lower symmetry was looked for, except any that an order of spins or orbitals brings, so the crystal may be unstable against one.", "The values with spin–orbit coupling rest on a further run, with no atom moved. All the others leave it out. In our tests on six compounds, our DFT code and VASP differed by 0.01 eV per atom on average in the coupling's effect on the formation energy.", "The hull is built from a list of measured and predicted phases of these elements, in the same method. Most of those were relaxed by a learned potential and then loosely by DFT, which in a few left the potential's cell as it was.", "In our tests the cohesive energies of 22 transition metals missed by 0.4 eV per atom on average, and a compound carries its elements' errors in proportion.", "The states at the Fermi level are averaged over about 0.1 eV.", "A label such as Ba1 counts that element's sites, in the structure's order.", "The formation energy is relative to bcc Ba, fcc Pt and trigonal Se.", "Our list of phases has no other structure of this formula, so none was compared."], "values": {"formation_energy_eV_per_atom": -0.935, "energy_above_hull_meV_per_atom": 94, "cohesive_energy_eV_per_atom": 3.84, "band_gap_eV": 0.0, "states_at_fermi_level_per_eV_per_atom": 0.75, "unenhanced_sommerfeld_coefficient_mJ_per_K2_per_mol_of_atoms": 1.77, "density_g_per_cm3": 5.15, "volume_Å3_per_atom": 46.3, "magnetic_order": "none", "formation_energy_with_spin_orbit_eV_per_atom": -0.904, "band_gap_with_spin_orbit_eV": 0.0, "states_at_fermi_level_with_spin_orbit_per_eV_per_atom": 0.75, "dimensions_of_bonding": 3, "is_polar": true, "nearest_neighbours_Å": {"Ba–Pt": 3.15, "Ba–Se": 3.28}, "neighbours": {"Ba1": "2 Pt at 3.15 and 3.18 Å and 1 Se at 3.28 Å", "Ba2": "2 Pt at 3.16 and 3.19 Å and 1 Se at 3.29 Å", "Pt1": "6 Ba (3 at 3.18 and 3 at 3.19 Å) [octahedron, angles 83 to 94°]", "Pt2": "6 Ba (3 at 3.15 and 3 at 3.16 Å) [octahedron, angles 84 to 93°]", "Se": "6 Ba (3 at 3.28 and 3 at 3.29 Å) [SeBa₆ octahedron]"}, "lowest_mixture_of_other_formulas": [{"formula": "Ba3Pt", "space_group": "R-3", "share_of_atoms": 0.444, "formation_energy_eV_per_atom": -0.579, "structure_is_from": "our own calculations"}, {"formula": "Ba2Pt", "space_group": "R-3m", "share_of_atoms": 0.333, "formation_energy_eV_per_atom": -0.723, "structure_is_from": "Alexandria"}, {"formula": "BaSe", "space_group": "Fm-3m", "share_of_atoms": 0.222, "formation_energy_eV_per_atom": -2.389, "structure_is_from": "the Materials Project"}], "energy_above_that_mixture_meV_per_atom": 94}, "structure": {"cell": {"a": 7.959, "c": 22.79}, "sites": [["Ba", "9b", 0.0025, 0.3412, 0], ["Ba", "9b", 0.0089, 0.6979, 0.5031], ["Pt", "3a", 0, 0, 0.4132], ["Pt", "3a", 0, 0, 0.5911], ["Se", "3a", 0, 0, 0.9183]], "relaxed_in": "r²SCAN", "before_relaxation": {"source": "a calculated one from the Alexandria database", "space_group": "R3", "cell": {"a": 8.013, "c": 22.823}, "sites": [["Ba", "9b", 0.0019, 0.3398, 0], ["Ba", "9b", 0.0056, 0.6935, 0.5026], ["Pt", "3a", 0, 0, 0.4133], ["Pt", "3a", 0, 0, 0.5905], ["Se", "3a", 0, 0, 0.9176]]}}, "notes_on_the_results": {"notes": ["No lower state came from starting with parallel or opposed spins."]}, "run_times": {"relaxation_and_ground_state": ["The learned potential PET-MAD, first guess at the structure, which DFT may not use (9 atoms): 17 s on 4 vCPUs (Intel Xeon).", "Our DFT code, r²SCAN single point, 5 runs (9 atoms): from 11 s (98 k-points, light settings) to 61 s (98 k-points, spin-polarised, light settings) on 4 vCPUs (AMD EPYC), summing to 3.5 min.", "Our DFT code, r²SCAN single point, 5 runs (spin-polarised, light settings): from 29 s (18 atoms, 49 k-points) to 87 s (9 atoms, 98 k-points) on 16 vCPUs (AMD EPYC), summing to 4.1 min.", "Our DFT code, r²SCAN relaxation, 2 runs (9 atoms): 8 s (245 k-points, 2 steps) and 19 s (100 k-points, 5 steps) on 16 vCPUs (AMD EPYC).", "Our DFT code, r²SCAN single point with band energies (9 atoms, 100 k-points, bands at 112 k-points): 36 s on 16 vCPUs (AMD EPYC).", "Our DFT code, r²SCAN single point with density of states (9 atoms, 4×4×4 k-mesh, 8×8×8 k-mesh for the density of states): 9 s on 16 vCPUs (AMD EPYC).", "Our DFT code, r²SCAN+SOC single point with density of states (9 atoms, 4×4×4 k-mesh, 8×8×8 k-mesh for the density of states): 33 s on 16 vCPUs (AMD EPYC).", "Together these used 1.8 vCPU-hours."]}}